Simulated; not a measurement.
{"material": "amorphous SiO₂/largely crystalline HfO₂ with an oxide layer of 50% W and 50% Yb, at 10.9×10¹⁴ cations/cm²", "family": "thinner and thicker dipole layers between amorphous silica and largely crystalline hafnia", "design": {"dopant": "Yb", "codopant": "W", "share": 50, "cations": 12}, "added_cations_1e14_per_cm2": {"W": 5.44, "Yb": 5.44}, "method": "Learned potentials made this structure. NEP89 quenched the two films, and PET-MAD relaxed them, and then, with every mass set to 25 u, melted the middle of the stack at 5000 K, held it at 3200 K for 4.5 ps, cooled it to 1400 K in 9 ps and then to 100 K, and relaxed it. r²SCAN in VASP at 420 eV (PAW, Γ point, dipole correction) then relaxed it for up to 12 steps, towards 0.12 eV/Å. Atoms tagged 0 stayed where the potentials put them, and those tagged 2 moved as one body. A threshold shift is the vacuum step of a blank, which is the same stack with a layer of HfO₂, less this stack's. The learned potential is poor for open 4f shells, so it melted Lu in place of Yb, and only the DFT relaxation tells the two apart. There Yb is trivalent, with its 4f electrons held in the core, so their levels are left out of the gap. Our DFT code has no PAW file of Eu, Gd or Yb with 4f in the core, so VASP calculated these cells. The undoped ones are our DFT code's. The blank's layer has as many cations as this one. What HSE06 adds to the blank is taken from a blank with eight. No cell was tested for whether bonds still join the silica to the hafnia.", "check_against_measurements": "At this dose the method failed its check. With La, Al and Y, mean shifts from the blank were 0.37 V off, where predicting no shift gives 0.29, though the three came out in the measured order. From the stack with no layer, which wasn't the check's zero, they were 0.20 V off. The measured values were interpolated or scaled from other doses, and the other elements and quantities are unchecked at this one. No measured shift was compared for W. No measured shift was compared for Yb.", "limits": "There is no silicon channel, gate metal or fixed charge, and the layer was put at the interface by hand. The potentials have no explicit long-range electrostatics. PET-MAD's energies favour large dipoles more than r²SCAN's do, so it probably exaggerates differences between layers. The slab's free faces can set its gap. The melt's height is fixed by an assumed volume for each oxide, which the added thickness mostly repeats.", "note": "This is one small glass. Its step scatters from glass to glass by 0.6 to 1.2 V, depending on the layer, so only the mean of many is a prediction. A state's shares are of its weight inside VASP's PAW spheres, and another division would give other shares.", "zero_of_the_shifts": "The blank only adds HfO₂ to HfO₂, which should shift nothing, yet its vacuum step lies 0.41 ± 0.05 V from that of the stack with no layer, for an unknown cause. So the zero of these shifts is unsure by about that much, and those from the blank were mostly more negative than the measured ones. This layer's mean shift is negative from the blank and positive from the stack with no layer, so the calculation doesn't show which way it moves a threshold.", "threshold_shift_of_all_cells_V": {"mean": -0.281, "standard_error": 0.092, "cells": 128, "mean_from_the_stack_with_no_layer": 0.129}, "r2SCAN": {"vacuum_step_hafnia_less_silica_eV": -1.557, "slab_gap_eV": 3.084, "highest_filled_state_shares": {"Si": 0.01, "O": 0.91, "Hf": 0.0, "W": 0.0, "Yb": 0.08}, "lowest_empty_state_shares": {"Si": 0.0, "O": 0.21, "Hf": 0.03, "W": 0.68, "Yb": 0.08}, "threshold_shift_V": 0.128, "largest_force_left_eV_per_angstrom": 0.335, "dopants": {"W": {"effective_coordination_number": 4.34, "oxygen_bond_angstrom": 1.837, "share_of_its_oxygens_on_Si": 0.1, "share_of_its_oxygens_on_Hf": 0.59}, "Yb": {"effective_coordination_number": 4.93, "oxygen_bond_angstrom": 2.183, "share_of_its_oxygens_on_Si": 0.56, "share_of_its_oxygens_on_Hf": 0.11}}, "Si_O_Si_bridges": 40, "oxygens_on_one_Si": 16, "O_O_bonds": 0}, "structure_from_the_learned_potentials": {"cell_angstrom": [10.5, 10.5, 32.0], "elements": "Si Si O O O Si O Si Si O O Si O O Si O O O O O O Si O O Si Si Si Si O O O Si O O O O Si O Si O O O O O Si O O O Si O O Si O Si O O Si O O O Si O Si O O O O O Si O Si O O O O Hf O Hf O Hf O O Hf O Hf Hf O O Hf O O O Hf O Hf O Hf O O O Hf O Hf O Hf Hf O Hf O O O O O O O O O O O O Hf O O O O Hf Hf O O Hf O O O Hf Hf Hf O Hf O O Hf O O O W O O O O O O O O O O Yb O Yb O O O O W O Yb W O O O O Yb O O O O W O W O O W Yb Yb", "tags": "011011000100011110110110101111011001110111111100100100111010000011000100212111112222122221121212211111221112212111212121221212121222212221112211111111111111111111111111111111111111111", "positions_angstrom": [[5.265, 9.789, 6.43], [7.614, 5.722, 9.489], [3.051, 6.547, 11.557], [4.364, 3.748, 6.835], [9.78, 2.708, 11.088], [3.96, 7.951, 11.558], [2.082, 4.79, 7.485], [4.171, 7.804, 8.443], [0.012, 1.104, 7.157], [0.385, 8.516, 13.798], [4.382, 6.175, 8.163], [0.307, 8.926, 6.165], [2.952, 1.602, 7.64], [9.558, 2.854, 15.888], [8.153, 7.882, 11.171], [5.789, 1.945, 13.698], [1.42, 6.211, 14.019], [5.263, 8.869, 7.807], [7.691, 1.236, 12.045], [6.334, 5.654, 15.037], [6.665, 4.502, 8.955], [3.301, 0.285, 11.713], [1.783, 2.93, 9.368], [0.81, 10.486, 6.268], [9.805, 2.953, 17.531], [8.231, 9.89, 6.402], [7.776, 6.296, 15.336], [9.616, 3.868, 14.634], [5.057, 7.935, 12.685], [2.634, 4.207, 12.559], [0.596, 0.721, 8.655], [2.053, 4.687, 14.023], [8.321, 2.954, 18.144], [3.448, 6.298, 5.794], [4.139, 8.991, 5.504], [9.137, 7.293, 12.333], [6.103, 1.595, 12.123], [6.075, 2.926, 11.196], [2.056, 1.378, 8.973], [4.933, 0.542, 11.681], [9.32, 8.2, 9.998], [10.028, 0.897, 13.148], [7.029, 6.933, 10.437], [5.043, 5.109, 12.692], [9.975, 4.255, 10.548], [3.142, 8.005, 15.039], [1.498, 8.148, 5.374], [10.365, 4.466, 8.962], [9.088, 1.995, 12.386], [6.758, 9.815, 5.743], [2.825, 8.132, 7.585], [5.576, 3.595, 9.816], [8.307, 6.558, 8.254], [2.994, 7.885, 5.977], [4.31, 8.108, 9.994], [2.776, 0.657, 10.21], [3.786, 5.028, 11.736], [8.932, 0.849, 6.794], [4.901, 6.956, 16.981], [9.318, 9.075, 5.476], [3.603, 5.219, 7.055], [0.397, 2.699, 7.046], [4.455, 2.186, 7.441], [5.073, 0.924, 6.604], [4.229, 4.425, 10.276], [0.445, 5.122, 11.454], [5.297, 2.321, 8.84], [10.45, 8.149, 7.584], [1.056, 3.74, 8.155], [7.578, 9.184, 11.863], [9.045, 8.014, 8.413], [8.076, 9.159, 7.835], [2.095, 5.722, 26.566], [9.057, 8.958, 16.865], [9.091, 5.722, 26.563], [6.425, 2.497, 18.153], [0.855, 7.149, 16.708], [3.896, 5.829, 22.523], [0.045, 7.688, 21.843], [7.281, 0.763, 22.576], [9.084, 2.912, 26.622], [2.09, 0.471, 26.572], [0.342, 1.763, 26.2], [0.346, 0.51, 24.617], [0.784, 5.988, 18.746], [9.098, 9.601, 25.103], [9.096, 0.473, 26.574], [0.341, 3.236, 24.814], [3.843, 7.011, 26.198], [9.13, 9.938, 22.967], [5.545, 4.54, 23.029], [5.592, 8.161, 26.625], [7.25, 5.729, 22.401], [5.588, 0.471, 26.559], [1.933, 8.691, 21.132], [7.351, 0.504, 24.616], [2.094, 4.349, 25.095], [9.141, 5.044, 22.855], [2.052, 4.555, 22.939], [5.641, 1.866, 22.729], [5.431, 3.256, 21.255], [5.617, 9.812, 22.926], [9.088, 4.347, 25.097], [7.329, 5.758, 24.616], [0.447, 5.858, 22.447], [3.863, 0.473, 22.497], [9.239, 9.322, 19.285], [5.586, 4.351, 25.099], [2.095, 2.914, 26.623], [5.449, 7.071, 22.397], [2.093, 8.164, 26.624], [7.83, 6.566, 16.955], [2.178, 9.818, 22.953], [3.64, 1.959, 21.138], [7.347, 8.482, 24.813], [7.283, 10.005, 21.037], [5.588, 5.719, 26.577], [0.154, 1.588, 17.875], [3.831, 0.502, 24.611], [0.895, 5.112, 20.602], [5.594, 9.593, 25.095], [5.586, 2.912, 26.623], [2.401, 7.063, 22.172], [3.844, 8.478, 24.806], [1.82, 1.848, 22.867], [3.838, 1.762, 26.192], [2.078, 3.273, 21.187], [3.84, 3.226, 24.798], [7.707, 7.461, 21.46], [7.342, 7.011, 26.2], [0.346, 8.482, 24.803], [0.347, 5.759, 24.611], [7.336, 3.232, 24.804], [9.081, 8.893, 21.217], [0.346, 7.015, 26.194], [2.095, 9.6, 25.097], [3.847, 5.755, 24.614], [5.803, 8.523, 21.02], [9.06, 5.364, 14.926], [3.906, 9.45, 21.006], [7.338, 1.765, 26.194], [9.098, 8.161, 26.626], [6.359, 2.007, 20.062], [6.787, 8.34, 18.97], [8.322, 7.933, 18.144], [2.906, 9.173, 11.858], [4.757, 7.022, 19.84], [2.602, 1.014, 12.954], [0.055, 4.365, 17.838], [5.458, 4.449, 18.363], [1.177, 9.791, 15.868], [2.287, 1.911, 16.22], [0.268, 2.272, 21.079], [6.903, 4.582, 20.912], [1.352, 8.0, 19.352], [5.171, 3.992, 14.458], [0.735, 3.688, 14.258], [0.716, 6.992, 12.13], [0.393, 10.229, 21.132], [9.045, 1.867, 22.778], [8.758, 3.235, 13.428], [5.279, 9.973, 15.173], [2.588, 1.761, 17.984], [7.889, 0.394, 14.772], [0.308, 9.936, 17.997], [4.52, 5.996, 18.383], [2.269, 0.125, 18.637], [4.343, 1.85, 18.065], [3.815, 4.544, 20.967], [2.133, 3.074, 19.13], [8.76, 9.265, 13.561], [7.61, 7.785, 14.69], [2.776, 5.665, 18.267], [6.741, 0.634, 17.229], [8.53, 4.957, 10.566], [6.355, 0.863, 15.473], [5.987, 2.671, 16.043], [1.41, 8.05, 15.271], [3.227, 4.486, 15.08], [9.387, 6.771, 19.047], [0.183, 1.068, 22.45], [5.328, 7.766, 14.702], [1.242, 1.229, 14.44]]}, "structure_after_r2SCAN": {"cell_angstrom": [10.5, 10.5, 32.0], "elements": "Si Si O O O Si O Si Si O O Si O O Si O O O O O O Si O O Si Si Si Si O O O Si O O O O Si O Si O O O O O Si O O O Si O O Si O Si O O Si O O O Si O Si O O O O O Si O Si O O O O Hf O Hf O Hf O O Hf O Hf Hf O O Hf O O O Hf O Hf O Hf O O O Hf O Hf O Hf Hf O Hf O O O O O O O O O O O O Hf O O O O Hf Hf O O Hf O O O Hf Hf Hf O Hf O O Hf O O O W O O O O O O O O O O Yb O Yb O O O O W O Yb W O O O O Yb O O O O W O W O O W Yb Yb", "tags": "011011000100011110110110101111011001110111111100100100111010000011000100212111112222122221121212211111221112212111212121221212121222212221112211111111111111111111111111111111111111111", "positions_angstrom": [[5.265, 9.789, 6.43], [7.612, 5.727, 9.493], [3.114, 6.575, 11.535], [4.364, 3.748, 6.835], [9.829, 2.735, 11.043], [4.025, 7.974, 11.559], [2.082, 4.79, 7.485], [4.171, 7.804, 8.443], [0.012, 1.104, 7.157], [0.497, 8.704, 13.61], [4.382, 6.175, 8.163], [0.307, 8.926, 6.165], [2.952, 1.602, 7.64], [9.579, 3.071, 15.824], [8.177, 7.905, 11.176], [5.854, 2.063, 13.709], [1.521, 6.397, 13.905], [5.263, 8.869, 7.807], [7.758, 1.289, 12.09], [6.437, 5.844, 14.947], [6.665, 4.502, 8.955], [3.374, 0.319, 11.692], [1.785, 2.929, 9.368], [0.81, 10.486, 6.268], [9.956, 3.237, 17.429], [8.231, 9.89, 6.402], [7.879, 6.504, 15.225], [9.684, 4.049, 14.553], [5.13, 7.948, 12.679], [2.682, 4.274, 12.548], [0.596, 0.721, 8.655], [2.134, 4.862, 13.984], [8.506, 3.209, 18.129], [3.448, 6.298, 5.794], [4.139, 8.991, 5.504], [9.195, 7.364, 12.329], [6.163, 1.647, 12.135], [6.129, 2.941, 11.173], [2.056, 1.378, 8.973], [5.006, 0.577, 11.699], [9.352, 8.188, 9.994], [10.121, 1.006, 13.125], [7.051, 6.951, 10.448], [5.129, 5.111, 12.603], [9.99, 4.293, 10.542], [3.276, 8.156, 14.969], [1.498, 8.148, 5.374], [10.365, 4.466, 8.962], [9.155, 2.083, 12.371], [6.758, 9.815, 5.743], [2.825, 8.132, 7.585], [5.587, 3.594, 9.804], [8.307, 6.558, 8.254], [2.994, 7.885, 5.977], [4.33, 8.134, 9.986], [2.812, 0.661, 10.198], [3.836, 5.054, 11.696], [8.932, 0.849, 6.794], [5.101, 7.085, 16.968], [9.318, 9.075, 5.476], [3.603, 5.219, 7.055], [0.397, 2.699, 7.046], [4.455, 2.186, 7.441], [5.073, 0.924, 6.604], [4.227, 4.403, 10.248], [0.466, 5.187, 11.42], [5.297, 2.321, 8.84], [10.45, 8.149, 7.584], [1.056, 3.74, 8.155], [7.632, 9.248, 11.82], [9.045, 8.014, 8.413], [8.076, 9.159, 7.835], [2.203, 6.53, 26.153], [9.206, 9.204, 16.57], [9.199, 6.53, 26.15], [6.626, 2.739, 18.113], [0.852, 7.35, 16.48], [4.029, 6.62, 22.098], [0.163, 8.385, 21.513], [7.347, 1.565, 22.055], [9.192, 3.72, 26.209], [2.198, 1.279, 26.159], [0.45, 2.571, 25.787], [0.454, 1.318, 24.204], [0.819, 6.375, 18.431], [9.205, 10.408, 24.69], [9.204, 1.281, 26.161], [0.449, 4.044, 24.401], [3.951, 7.819, 25.785], [9.258, 10.705, 22.575], [5.62, 5.284, 22.624], [5.7, 8.969, 26.212], [7.384, 6.433, 22.051], [5.696, 1.279, 26.146], [2.051, 9.41, 20.692], [7.459, 1.312, 24.203], [2.202, 5.157, 24.682], [9.265, 5.772, 22.51], [2.213, 5.313, 22.567], [5.715, 2.638, 22.472], [5.554, 3.982, 20.952], [5.74, 10.598, 22.531], [9.196, 5.155, 24.684], [7.437, 6.566, 24.203], [0.577, 6.571, 22.072], [3.99, 1.189, 22.121], [9.301, 9.765, 18.95], [5.694, 5.159, 24.686], [2.203, 3.721, 26.21], [5.62, 7.824, 22.168], [2.201, 8.972, 26.211], [7.942, 6.814, 16.834], [2.223, 10.605, 22.523], [3.809, 2.664, 20.79], [7.455, 9.29, 24.4], [7.398, 10.596, 20.685], [5.696, 6.527, 26.164], [0.392, 1.919, 17.697], [3.939, 1.31, 24.198], [1.003, 5.661, 20.31], [5.702, 10.401, 24.682], [5.693, 3.72, 26.21], [2.509, 7.792, 21.744], [3.952, 9.286, 24.393], [1.923, 2.613, 22.49], [3.946, 2.57, 25.779], [2.195, 3.939, 20.862], [3.948, 4.034, 24.385], [7.845, 8.116, 21.132], [7.45, 7.819, 25.787], [0.454, 9.29, 24.39], [0.455, 6.567, 24.198], [7.443, 4.04, 24.391], [9.185, 9.565, 20.907], [0.454, 7.823, 25.781], [2.202, 10.407, 24.684], [3.955, 6.563, 24.202], [5.922, 9.174, 20.702], [9.145, 5.557, 14.804], [4.042, 10.106, 20.693], [7.446, 2.573, 25.781], [9.206, 8.969, 26.213], [6.698, 2.502, 20.138], [6.842, 8.772, 18.692], [8.405, 8.296, 17.907], [2.991, 9.21, 11.866], [4.826, 7.52, 19.75], [2.685, 1.086, 12.915], [0.152, 4.696, 17.639], [5.48, 4.629, 18.49], [1.326, 10.0, 15.699], [2.554, 2.085, 16.086], [0.43, 2.9, 20.626], [7.044, 5.261, 20.585], [1.412, 8.527, 19.011], [5.267, 4.167, 14.452], [0.815, 3.873, 14.244], [0.745, 7.1, 11.979], [0.461, 10.875, 20.694], [9.186, 2.589, 22.36], [8.846, 3.364, 13.36], [5.44, 10.144, 15.2], [2.779, 2.067, 17.88], [8.025, 0.576, 14.769], [0.478, 10.228, 17.784], [4.59, 6.264, 18.433], [2.36, 0.485, 18.664], [4.554, 2.066, 18.029], [3.914, 5.241, 20.585], [2.346, 3.551, 18.817], [8.86, 9.45, 13.477], [7.691, 7.992, 14.584], [2.84, 6.107, 18.118], [6.903, 0.894, 17.251], [8.53, 4.964, 10.573], [6.494, 1.07, 15.465], [6.206, 2.926, 16.024], [1.52, 8.234, 15.072], [3.322, 4.725, 15.037], [9.498, 7.183, 18.865], [0.301, 1.739, 22.038], [5.443, 7.944, 14.708], [1.358, 1.414, 14.39]]}, "run_times": ["melt and quench of 2 cells with the learned potential PET-MAD, 64 runs (183 atoms): 2,363 to 5,221 s each on 4 vCPUs (AMD EPYC, Intel Xeon).", "r²SCAN relaxation in VASP, 128 runs (183 atoms): 1,918 to 6,652 s each on 16 vCPUs (AMD EPYC, Intel Xeon).", "HSE06 single point in VASP, 4 runs (183 atoms): 1,917 to 3,871 s each on 16 vCPUs (AMD EPYC)."]}